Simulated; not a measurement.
{"formula": "Rb2Pu2F7", "space_group": "Cmmm", "property": "relaxed structure and formation energy", "method": {"name": "r²SCAN", "program": "dft", "known_error": "On compounds of Pa to Cm in our tests, with or without rVV10, it missed over 50 measured formation enthalpies by 0.07 to 0.08 eV per atom and 147 volumes by 2.2% on average."}, "notes": ["A learned potential took the relaxation's first steps, and DFT finished it. No distortion of lower symmetry was looked for, except any that an order of spins or orbitals brings, so the crystal may be unstable against one.", "The values with spin–orbit coupling rest on a further run, with no atom moved and the spins started along c. All the others leave it out. With Pa to Cm we haven't tested the coupling's effect on the formation energy against measurement, and it can differ much between functionals and between programs.", "The hull is built from a list of measured and predicted phases of these elements, in the same method. Most of those were relaxed by a learned potential and then loosely by DFT, which in a few left the potential's cell as it was.", "In our tests the cohesive energies of Th to Cm missed by up to 1 eV per atom.", "The density takes Pu's mass number as 244.", "The states at the Fermi level are averaged over about 0.1 eV.", "A label such as F1 counts that element's sites, in the structure's order.", "The formation energy is relative to bcc Rb, distorted δ-Pu (not its usual form, antiferromagnetic in r²SCAN, unlike the real metal) and F₂ molecules.", "Our list of phases has no other structure of this formula, so none was compared.", "A partly filled 5f shell has several states in r²SCAN, and a calculation can end in one that is up to 0.1 eV per atom above the lowest, with another gap and another ranking of the magnetic orders. In our tests, r²SCAN's volumes for metals with moments on plutonium ran from 6% too small to 10% too large.", "The moments on plutonium are the spins alone, without the orbital moment, which opposes the spin and is usually as large or larger. The real moments on plutonium, and their order, may be quite different, and in many such metals they vanish. With five 5f electrons plutonium's real moment is about 1 μB at most, and with six it is zero, so a larger spin here doesn't mean a larger real moment.", "Plutonium has no stable isotope, so this crystal is radioactive.", "DFT can miss strong correlation in the 5f bands of plutonium, so the real states at the Fermi level may be quite different.", "Without a U, r²SCAN can turn an insulating oxide or halide with moments into a metal.", "r²SCAN can give a metal moments that are too large, or that the real one lacks, and can choose the wrong order."], "caution": "Some of these results are doubtful; see the notes after them.", "values": {"formation_energy_eV_per_atom": -3.567, "energy_above_hull_meV_per_atom": 50, "cohesive_energy_eV_per_atom": 4.85, "band_gap_eV": 0.0, "states_at_fermi_level_per_eV_per_atom": 0.59, "unenhanced_sommerfeld_coefficient_mJ_per_K2_per_mol_of_atoms": 1.39, "density_g_per_cm3": 6.02, "volume_Å3_per_atom": 19.87, "magnetic_order": "ferromagnetic", "kind_of_order_is_decided_in_this_method": false, "net_moment_μB_per_formula_unit": 10.99, "formation_energy_with_spin_orbit_eV_per_atom": -3.524, "band_gap_with_spin_orbit_eV": 0.0, "states_at_fermi_level_with_spin_orbit_per_eV_per_atom": 0.67, "dimensions_of_bonding": 3, "is_polar": false, "nearest_neighbours_Å": {"Pu–F": 2.41, "Rb–F": 2.7}, "neighbours": {"Rb": "6 F (2 at 2.70 and 4 at 2.82 Å)", "Pu": "7 F (3 at 2.41 and 4 at 2.43 Å)", "F1": "2 Pu at 2.41 Å (180° apart)", "F2": "2 Pu at 2.41 Å (108° apart) and 2 Rb at 2.70 Å", "F3": "2 Pu at 2.43 Å (110° apart) and 2 Rb at 2.82 Å"}, "shortest_distances_of_other_pairs_Å": {"Rb–Rb": 3.78, "Pu–Pu": 3.91}, "lowest_mixture_of_other_formulas": [{"formula": "RbPuF4", "space_group": "Pnma", "share_of_atoms": 0.727, "formation_energy_eV_per_atom": -3.783, "structure_is_by_analogy": true}, {"formula": "Rb2PuF5", "space_group": "Pnma", "share_of_atoms": 0.242, "formation_energy_eV_per_atom": -3.571, "structure_is_from": "Alexandria"}, {"formula": "Pu", "space_group": "C2/m", "share_of_atoms": 0.03, "formation_energy_eV_per_atom": -0.025, "lies_below_the_elements_reference": true, "structure_is_from": "the Materials Project"}], "energy_above_that_mixture_meV_per_atom": 50}, "structure": {"cell": {"a": 7.894, "b": 8.73, "c": 6.344}, "sites": [["Rb", "4g", 0.2604, 0, 0], ["Pu", "4j", 0, 0.224, 0.5], ["F", "2c", 0.5, 0, 0.5], ["F", "4k", 0, 0, 0.2767], ["F", "8m", 0.25, 0.25, 0.2802]], "relaxed_in": "r²SCAN", "before_relaxation": {"source": "a calculated one from the Alexandria database", "space_group": "Cmmm", "cell": {"a": 7.919, "b": 8.779, "c": 6.475}, "sites": [["Rb", "4g", 0.2573, 0, 0], ["Pu", "4j", 0, 0.2248, 0.5], ["F", "2c", 0.5, 0, 0.5], ["F", "4k", 0, 0, 0.2824], ["F", "8m", 0.25, 0.25, 0.281]]}}, "notes_on_the_results": {"notes": ["Through its 7 F, Pu shares edges with 3 Pu, and a corner with 1 Pu. That count leaves out Rb.", "The magnetic order is undecided, since the lowest states are too close to rank with confidence."]}, "run_times": {"relaxation_and_ground_state": ["The learned potential PET-OMat, first guess at the structure, which DFT may not use (11 atoms): 12 s on 4 vCPUs (Intel Xeon).", "r²SCAN single point, 6 runs (11 atoms, spin-polarised): from 16 s (48 k-points) to 53 s (144 k-points, light settings) on 4 vCPUs, summing to 2.9 min.", "r²SCAN single point, 13 runs (spin-polarised): from 14 s (22 atoms, 72 k-points, light settings) to 91 s (22 atoms, 196 k-points) on 16 vCPUs (Intel Xeon), summing to 8.4 min.", "r²SCAN relaxation (11 atoms, 192 k-points, spin-polarised, 6 steps): 79 s on 16 vCPUs (Intel Xeon).", "r²SCAN single point with band energies, 2 runs (11 atoms, 392 k-points, spin-polarised): 40 s (bands at 188 k-points) and 72 s (bands at 15 k-points) on 16 vCPUs (Intel Xeon).", "r²SCAN single point with density of states (11 atoms, 108 k-points, 864-point k-mesh for the density of states, spin-polarised): 28 s on 16 vCPUs (Intel Xeon).", "r²SCAN+SOC single point with density of states (11 atoms, 108 k-points, 864-point k-mesh for the density of states): 4.5 min on 16 vCPUs (Intel Xeon).", "Together these used 4.6 vCPU-hours."]}}